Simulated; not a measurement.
{"formula": "Lu3Ga5O12", "space_group": "Ia-3d", "property": "point defect", "of": {"defect": "O vacancy"}, "method": {"name": "r²SCAN supercell at one k-point, searched from several starting structures in PBEsol, corrected for its size, and set against HSE06's band edges", "program": "VASP 6.6.1, with our DFT code for the band edges and the permittivity, and pydefect 0.10.1 for the correction", "known_error": "Seven anion vacancies' levels were 0.6 eV from measured ones on average; formation energies were 0.5 eV off for Schottky and Frenkel pairs, nearly all in halides, and a like calculation of neutral oxygen vacancies was 0.8 eV off."}, "notes": ["Charges from +2 to 0 were calculated, in a supercell of 80 atoms whose images lie 10.5 Å apart. There, at one mean-value k-point, away from Γ, VASP relaxed seven defect structures with PBEsol, and then, with r²SCAN, the best at each charge that the defect held. A relaxation stops, often at its first step in the second functional, once it is predicted to gain under 4 meV more in the first or 8 meV in the second, and that gain is counted. One that runs out of steps may have up to 50 meV left. The size correction (after Kumagai and Oba) uses a static permittivity of 13.2.", "The remaining notes are on the crystal's structure and ground state.", "The gap in r²SCAN is typically 20 to 30% too narrow, by our tests."], "caution": "Some of these results are doubtful; see the notes after them.", "values": {"host_band_gap_eV": 5.2, "stable_charges": [2, 1, 0], "further_charges_may_be_stable": true, "transition_levels": [{"charges": "+2/+1", "above_valence_band_eV": 2.7, "below_conduction_band_eV": 2.51}, {"charges": "+1/0", "above_valence_band_eV": 2.9, "below_conduction_band_eV": 2.3}], "formation_energy_with_fermi_level_at_valence_band_top_eV": {"+2": -4.34, "+1": -1.65, "0": 1.26}, "formation_energy_with_fermi_level_in_mid_gap_eV": 0.86, "growth_for_these_energies": {"favours_the_defect": "most", "chemical_potentials_from_elements_at_0_K_eV": {"O": -3.58}, "in_equilibrium_with": ["elemental Ga", "solid Lu₂O₃ from the Materials Project"]}, "opposite_growth": {"chemical_potentials_from_elements_at_0_K_eV": {"O": -1.1}, "in_equilibrium_with": ["O₂ gas at 1000 K and 1 bar"], "adds_to_formation_energy_eV": 2.48}, "unpaired_electrons": {"+2": 0, "+1": 1, "0": 0}, "capture_of_a_carrier": {"charge_before": 1, "captures": "hole", "zero_phonon_line_eV": 2.7, "relaxation_energy_eV": 1.31, "mean_phonon_energy_meV": 42, "huang_rhys_factor": 31.0, "classical_barrier_to_nonradiative_capture_eV": 0.37, "emission_peak_if_radiative_eV": 1.39, "emission_width_at_300_K_eV": 0.68}}, "structure": {"cell": {"a": 12.172}, "sites": [["Lu", "24c", 0.125, 0, 0.25], ["Ga", "16a", 0, 0, 0], ["Ga", "24d", 0.375, 0, 0.25], ["O", "96h", 0.0266, 0.0569, 0.6505]], "relaxed_in": "r²SCAN", "starting_structure": "a calculated one from the Materials Project"}, "ground_state": {"method": "r²SCAN", "program": "our DFT code", "energy_above_hull_meV_per_atom": 0, "magnetic_order": "none"}, "notes_on_the_results": {"notes": ["Aligned by the mean electrostatic potential, HSE06's valence-band top lies 0.84 eV below r²SCAN's, and its conduction-band bottom 0.33 eV above r²SCAN's, whose gap is 4.04 eV with the supercell's settings. Unless it is said below, a deep level stays put while those edges move, so its depth changes by that edge's shift.", "At a charge of +2, its 2 nearest Ga (at first 1.84 to 1.99 Å away) move about 0.35 Å outwards. At a charge of +1, with one unpaired electron and 38% of the atoms' spin on one Ga, its 2 nearest Ga (at first 1.84 to 1.99 Å away) move by up to 0.2 Å outwards and 0.1 Å inwards. At a charge of 0, its 2 nearest Ga (at first 1.84 to 1.99 Å away) move by 0.1 to 0.3 Å inwards.", "At a charge of +1 the defect can capture a hole from the valence-band top, which frees 2.70 eV. The atoms then move, by 5.1 amu^½ Å in mass-weighted distance, and give 1.31 eV to phonons, so the emission peaks at 1.39 eV. Of that relaxation, 0.34 eV is the correction for the cell's size, mostly for the ions' polarisation beyond it. The motion and its forces are only those within the cell. By the forces that set off that motion, the phonons' mean energy is 42 meV, and so the Huang–Rhys factor is 31. That makes the band 0.55 eV wide at half its height in the cold, and 0.68 eV at 300 K. The two states' parabolas cross 0.37 eV up, which is the classical barrier to capture without light. Any error in HSE06's gap passes into these energies. Stiff modes rule the phonons' mean energy, so the Huang–Rhys factor is a lower bound. The hole is taken from its band's edge, though by this method it first traps itself in this crystal, by 0.48 eV, which would lower the zero-phonon line by as much. In our tests in GaN, this method's emission peaks were 0.15 to 0.9 eV too low.", "No run was made at a negative charge, since the search stops where PBEsol shows no level of the defect's own for more electrons, so such a state isn't ruled out.", "O₂ is taken as no richer than at 1000 K and 1 bar, and all else is at 0 K. With the Fermi level less than 2.17 eV above the valence-band top its energy is below zero, so it would form until it had pushed the Fermi level back.", "The charge +1 is stable by only 0.10 eV, which is within this method's error, so it may not be stable at all. HSE06 often makes so wide a gap too narrow, by a few tenths of an eV or, in the widest, by over 2 eV, so levels may lie further from one edge or both than is given, and one just inside the true gap may be missed. The edges' error also passes into the formation energies of charged states, and of those with a shallow or localised carrier."]}, "run_times": {"this_property": ["Our DFT code, r²SCAN single point (80 atoms, 3×3×3 k-mesh): 17 s on 16 vCPUs (AMD EPYC).", "Our DFT code, HSE06 single point (80 atoms, 2×2×2 k-mesh): 3.9 min on 32 vCPUs (AMD EPYC).", "Our DFT code, r²SCAN single point with band energies (80 atoms, 3×3×3 k-mesh, bands at 4 k-points): 20 s on 16 vCPUs (AMD EPYC).", "Our DFT code, r²SCAN DFPT Γ-point phonons, permittivity and Born charges with their ground state (80 atoms, 3×3×3 k-mesh, further k-points of its own for the field's response): 8.7 min on 16 vCPUs (AMD EPYC).", "pydefect, finite-size charge corrections, 8 runs: 2 to 3 s each on 4 vCPUs, summing to 18 s.", "Its runs, timed or not, include those on the perfect crystal, and any on an element, but not those behind its hull of competing phases."]}}